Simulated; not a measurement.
{"step": "Rh(C2H5)F* → Rh(C2H5)* + F*", "face": "RhAl(110)", "about": "Part of a network of reactions for the thermal atomic layer deposition of RhAl on itself. The slab was cut from the crystal at rev-vdW-DF2's lattice (a = 2.990 Å), and is 6.4 Å thick, with its lowest 50% of atoms held and Al and Rh outermost. In rev-vdW-DF2 it had the lowest surface energy of 8 endings of 5 low-index faces that aren't polar, each in its smallest cell, at chemical potentials midway between those of the film's equilibria with its two neighbouring solids. In rev-vdW-DF2's tests of this slab with Cl, CO and an adatom, a finer k-mesh than the energies' moved an energy of adsorption by up to 0.04 eV (2.3%), a wider cell (where the site was the same) by 0.009 eV (0.5%), and more held layers by 0.06 eV (3.7%), where the percentages are of those energies' mean size.", "method": "Plane-wave PAW DFT in our DFT code. rev-vdW-DF2 made the structures and vibrations, from starts that learned potentials proposed, and r²SCAN+rVV10, optB88-vdW and RPBE are single points on those structures. optB88-vdW is close kin to rev-vdW-DF2, so their agreement shows little, and RPBE has no dispersion, so it binds large fragments too weakly. A star marks what is adsorbed. Each fragment is alone in its cell on a clean face, where a film that grows is crowded and rough. Energies are electronic, with no zero-point energy unless they say so. The slab is Al32Rh32, with its lowest 32 atoms held, in a cell of 1.01 nm² by 25 Å, with a dipole correction. Its k-mesh is 2×2 shifted for structures and 3×3 for energies, which are extrapolated from a Gaussian smearing of 0.2 eV. Each energy had a search for lower electronic states. rev-vdW-DF2's also tested for a magnet, and the other methods have spin only where it found one. Wavenumbers are with the slab held still, so by the reduced mass the stretch of a bond to one of its atoms is too low, by up to about half where that atom is much the lighter. Reactants and products are each at their lowest found, and apart, from runs that aren't among those timed here. Atoms count as bonded within 1.22 times the sum of their covalent radii plus 0.1 Å, and hollows of different stacking aren't told apart.", "search": "The learned potential PET-MAD began 18 scans and 40 guesses with the bonds half made, and refined the lowest, which it also tried at 24 other places. Another learned potential climbed from 32 copies of the lowest tops. DFT tried 3 of the lowest paths, and a lower one may exist. Moves between sites and conformers are taken to be faster than the step. One calculator jumped between all these structures, which is the likely cause of any warning on its trajectory's energy.", "known_errors": ["Against 15 barriers of small molecules on Ru, Rh, Ir and NiAl, derived from measurements (three are those of functionals that match molecular beams, one of them RPBE), the mean absolute error was 0.41 eV (46% of the mean size) in rev-vdW-DF2, 0.50 (55%) in r²SCAN+rVV10, 0.35 (39%) in optB88-vdW and 0.16 (18%) in RPBE. On average rev-vdW-DF2 put the 7 from the gas 0.56 eV (77%) too low, the 5 splittings on the surface 0.29 eV (31%) too low and the 3 recombinations 0.28 eV (22%) too high. In rev-vdW-DF2, 29 differences between them of over 0.2 eV (0.87 on average) were 58% off, and 86% had the right sign. So rev-vdW-DF2 missed our pass mark (0.2 eV and 25%, with differences under 50% off and 85% right in sign). RPBE met it. Trends between faces are barely tested. No measured case had a halogen, a precursor or a large ligand, or was on Mo or a silicide.", "In all 26 whole reactions that were checked against tabulated enthalpies (of metal halides, carbonyls and RuO₄), all four methods put the way from the gaseous precursor to the film too far uphill, by a mean 1.6 to 1.9 eV a molecule (47% to 57% of the mean size). Their spread doesn't show this error, and how it's shared among the steps is unknown.", "A random 162 steps were searched again on PET-MAD alone, about three times as hard and from another seed. In rev-vdW-DF2 its top was over 0.1 eV lower (about 14% of a typical barrier) in 24, and that much higher in 11. Only 10 of the lower ones were converged saddles that lead to the products, and those were at most 0.5 eV lower.", "As a test of the program alone, VASP made r²SCAN+rVV10 single points on the same structures for 1099 steps of smaller fragments without spin. Its barriers differed from our DFT code's by a mean 0.004 eV (0.6% of their mean size), and by at most 0.03."], "outcome": "The top is a saddle that was converged on DFT's forces, with a negative curvature along its mode. DFT relaxations from its two sides gave the structures before and after it. Those could stop at 0.05 eV/Å, so either may be a shelf and no true minimum.", "top_above_the_reactants_eV": {"rev-vdW-DF2": 0.16, "r²SCAN+rVV10": 0.09, "optB88-vdW": 0.19, "RPBE": 0.23, "range": "0.14 eV, 84% of their mean size (0.10 eV without RPBE)"}, "reaction_energy_eV": {"rev-vdW-DF2": -0.32, "r²SCAN+rVV10": -0.32, "optB88-vdW": -0.31, "RPBE": -0.41, "range": "0.10 eV, 29% of their mean size (0.01 eV without RPBE)", "signs": "agree"}, "rates": {"about": "By transition-state theory, at kT/h over the highest in free energy of the top and the two sides, with no tunnelling, diffusion or count of equivalent paths. Where two fragments meet, a constant is per site, and is to be multiplied by both coverages. The adsorbate's atoms vibrate harmonically on a rigid slab, with imaginary modes and those under 50 cm⁻¹ raised to that, which understates the entropy of what is loosely bound.", "°C": [200, 300, 400], "forward": {"rev-vdW-DF2_zero_point_change_to_the_top_eV": -0.02, "rev-vdW-DF2_prefactor_over_the_top_at_300_°C_per_s": "3.1e+12", "log10_rate_constant_per_s": {"rev-vdW-DF2": [11.1, 11.3, 11.5], "r²SCAN+rVV10": [11.7, 11.9, 12.0], "optB88-vdW": [10.7, 11.0, 11.2], "RPBE": [10.3, 10.7, 11.0], "range": [1.4, 1.2, 1.0], "range_without_RPBE": [1.0, 0.9, 0.8]}}, "backward": {"rev-vdW-DF2_zero_point_change_to_the_top_eV": 0.0, "rev-vdW-DF2_prefactor_over_the_top_at_300_°C_per_s": "6.4e+11", "log10_rate_constant_per_s": {"rev-vdW-DF2": [6.8, 7.7, 8.3], "r²SCAN+rVV10": [7.5, 8.2, 8.8], "optB88-vdW": [6.5, 7.4, 8.1], "RPBE": [5.0, 6.2, 7.0], "range": [2.5, 2.0, 1.8], "range_without_RPBE": [1.0, 0.8, 0.7]}}}, "in_rev-vdW-DF2": {"apart": {"Rh(C2H5)F*": "Rh to 2 Al and 2 Rh; F to 1 Al", "Rh(C2H5)*": "Rh to 2 Al and 2 Rh", "F*": "F to 1 Al"}, "along_the_path": {"before": {"eV_against_the_top_on_the_structures_mesh": -0.19, "parting_Rh1–F9_Å": 2.19, "bonded": "Rh to 2 Al and 2 Rh; F to 1 Al"}, "top": {"eV_against_the_top_on_the_structures_mesh": 0.0, "parting_Rh1–F9_Å": 2.77, "bonded": "Rh to 2 Al and 2 Rh; F to 1 Al"}, "after": {"eV_against_the_top_on_the_structures_mesh": -0.53, "parting_Rh1–F9_Å": 4.19, "bonded": "Rh to 2 Al and 2 Rh; F to 1 Al"}}, "at_the_top": {"bonds_to_the_slab_Å": {"Rh1–Al(s)": [2.38, 2.5], "Rh1–Rh(s)": [2.68, 3.12], "F9–Al(s)": [1.84]}, "own_bonds_Å": {"Rh1–C2": 2.03, "C2–H3": 1.1, "C2–H4": 1.1, "Rh1–C5": 2.36, "C2–C5": 1.5, "Rh1–H6": 1.91, "C5–H6": 1.17, "C5–H7": 1.1, "C5–H8": 1.1}, "bader_charge_e": -1.4, "bader_charges_e": {"Rh1": -0.53, "C2": -0.1, "H3": 0.03, "H4": 0.03, "C5": -0.03, "H6": 0.0, "H7": 0.04, "H8": 0.04, "F9": -0.88}, "work_function_eV": {"clean": 5.05, "with_it": 4.26}, "d_band_centre_of_the_bonded_atoms_when_clean_eV": -1.61, "largest_move_of_a_slab_atom_Å": 0.14, "wavenumbers_cm-1": "129i 47 75 103 111 120 129 152 266 322 367 492 684 852 898 1021 1063 1112 1307 1389 1413 1481 2338 2913 2969 2998 3040", "structure_Å": "Rh1 0.00 0.00 1.80; C2 1.61 0.75 2.80; H3 2.56 0.91 2.28; H4 1.25 1.67 3.28; C5 1.48 -0.52 3.57; H6 0.66 -1.21 3.12; H7 2.36 -1.16 3.50; H8 1.17 -0.38 4.62; F9 -1.73 -2.13 1.47; Al(s) 1.09 1.00 -0.06; Al(s) -0.70 -1.62 0.02; Rh(s) -1.56 0.97 -0.15; Rh(s) 1.90 -1.52 -0.15"}}, "run_times": ["a search for a fragment's poses with the learned potential PET-MAD (73 atoms): 552 s on 16 vCPUs (Intel Xeon).", "a search for a step's saddles with the learned potential PET-MAD (73 atoms): 640 s on 16 vCPUs (Intel Xeon).", "rev-vdW-DF2 search for a saddle and its ends in our DFT code, with the learned potential PET-MAD choosing the steps, 2 runs (73 atoms): 174 to 1,623 s each on 16 vCPUs (Intel Xeon).", "rev-vdW-DF2 relaxation of a slab in our DFT code (64 atoms): 21 s on 16 vCPUs (AMD EPYC).", "rev-vdW-DF2 single point on a slab in our DFT code, with a search for lower electronic states, 3 runs (64 to 73 atoms): 12 to 179 s each on 16 vCPUs (AMD EPYC).", "r²SCAN+rVV10 single point on a slab in our DFT code, with a search for lower electronic states, 2 runs (64 to 73 atoms): 72 to 128 s each on 16 vCPUs (AMD EPYC).", "optB88-vdW single point on a slab in our DFT code, with a search for lower electronic states, 2 runs (64 to 73 atoms): 21 to 37 s each on 16 vCPUs (AMD EPYC).", "RPBE single point on a slab in our DFT code, with a search for lower electronic states, 2 runs (64 to 73 atoms): 18 to 30 s each on 16 vCPUs (AMD EPYC).", "searches for saddles and their ends with a learned potential, and not DFT (73 atoms): 30 s on one shared H100.", "rev-vdW-DF2 force constants of an adsorbate by finite differences in our DFT code, 2 runs (73 atoms): 454 to 463 s each on 16 vCPUs (Intel Xeon)."]}